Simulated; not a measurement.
{"formula": "Dy2O2Te", "space_group": "I4/mmm", "property": "electric field gradients and quadrupole couplings", "method": {"name": "r²SCAN", "program": "our DFT code", "known_error": "In our tests on 74 crystals, 83 quadrupole couplings of various elements lay typically 10% from the measured ones, and within 25% four times in five, though small ones can be far off."}, "notes": ["The gradients are for atoms at rest. Vzz is the tensor's principal value of largest size. A coupling is the size of eQVzz/h, for the isotope's tabulated quadrupole moment Q (Stone, IAEA, INDC(NDS)-0833, 2021).", "Spin–orbit coupling is left out, which can move the gradients at and beside Te. In our tests it moved some heavy elements' by next to nothing, and Bi's in Bi₂Se₃ by over half.", "Any hyperfine field from the 4f moments of Dy is left out.", "The remaining notes are on the crystal's structure and ground state.", "A real form can lie above another if it is made at high pressure or temperature. DFT can also misrank two forms, as r²SCAN puts rutile above anatase, and hcp Co above bcc.", "Dy is calculated as trivalent, with its 4f electrons held in the core, so their moment and levels are left out. Its PAW file is pslibrary's, regenerated with an added f projector that was set by agreement with VASP.", "The gap in r²SCAN is typically 20 to 30% too narrow, by our tests.", "The ground state's values with spin–orbit coupling are our DFT code's without it, plus the changes that VASP finds in r²SCAN, since our DFT code can't add it with our PAW files that hold 4f electrons in the core."], "caution": "The crystal's structure or ground state is in some doubt; see the notes after the results.", "structure": {"cell": {"a": 3.911, "c": 12.439}, "sites": [["Dy", "4e", 0, 0, 0.3372], ["O", "4d", 0, 0.5, 0.25], ["Te", "2a", 0, 0, 0]], "relaxed_in": "r²SCAN", "starting_structure": "a measured one from the Crystallography Open Database"}, "values": {"sites": {"Dy": {"Vzz_1e21_V_per_m2": null}, "O": {"Vzz_1e21_V_per_m2": 0.79, "asymmetry": 0.0, "Vzz_axis": "along c", "isotope": "17O", "quadrupole_coupling_size_MHz": 0.489, "highest_NQR_line_MHz": 0.147}, "Te": {"Vzz_1e21_V_per_m2": -2.59, "asymmetry": 0.0}}}, "ground_state": {"method": "r²SCAN", "program": "our DFT code", "energy_above_hull_meV_per_atom": 8, "magnetic_order_without_4f_moments": "none"}, "notes_on_the_results": {"notes": ["In 10²¹ V/m², Vzz comes out as +16.0 (asymmetry 0.00) at Dy. That isn't given as a value, since the 4f electrons are frozen as a round shell, which leaves out their own gradient.", "By Löwdin's projections, O's p orbital along the axis of Vzz holds 1.66 electrons, and the two across it 1.65 each on average. These counts move charge from anions to cations, so they compare only between sites with like neighbours, and to about 0.03 electron. In our tests an imbalance of under 0.2 electron followed the gradient poorly.", "The remaining notes are on the crystal's structure and ground state.", "The crystal lies 8 meV per atom above another structure of this formula, one from our own calculations in space group Pnma."]}, "run_times": {"this_property": ["Our DFT code, r²SCAN single point with electric field gradients (5 atoms, 400 k-points): 5 s on 4 vCPUs (AMD EPYC).", "Our DFT code, r²SCAN single point (5 atoms, 400 k-points): 6 s on 4 vCPUs (AMD EPYC).", "Together these used 44 vCPU-seconds."]}}